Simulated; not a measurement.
{"formula": "LaTiSbO6", "space_group": "P312", "property": "surface energy and band edges", "of": {"face": "(1 0 -1 0)", "terminations": ["half a plane of LaO2, with Ti at 1.50 Å beneath it as cut", "half a plane of LaO2, with Sb at 1.51 Å beneath it as cut"]}, "method": {"name": "r²SCAN on a slab", "program": "dft"}, "notes": ["The cut leaves half of one plane on each side, and a face that ends in a whole plane can have very different values.", "The cut breaks 7.4 La–O (2.46 Å), 3.7 Sb–O (1.98 Å) and 3.7 Ti–O (1.97 Å) bonds per nm², for the two new faces together.", "The slab's two sides differ, so its energy and stress are their means, and any pair of numbers is in the order of the terminations.", "The slab is bare and stoichiometric. A learned potential (PET-OMat) chose its cut.", "The values leave out spin–orbit coupling.", "The remaining notes are on the crystal's structure and ground state.", "In a wide-gap oxide of Ti, V, Nb, Ta, Mo or W, the gap in r²SCAN is typically 0 to 15% below the measured edge of absorption, by our tests."], "caution": "Some of these results are doubtful; see the notes after them.", "structure": {"cell": {"a": 5.225, "c": 5.187}, "sites": [["La", "1a", 0, 0, 0], ["Ti", "1d", "1/3", "2/3", 0.5], ["Sb", "1f", "2/3", "1/3", 0.5], ["O", "6l", 0.0019, 0.3754, 0.289]], "relaxed_in": "r²SCAN", "starting_structure": "a calculated one from the Materials Project", "slab": {"atoms": 90, "thickness_A": 22.6, "surface_cell": {"a": 5.23, "b": 10.37, "gamma": 90.0}}}, "values": {"mean_surface_energy_J_per_m2": null, "ionisation_energy_eV": null, "electron_affinity_eV": null}, "ground_state": {"method": "r²SCAN", "program": "dft", "energy_above_hull_meV_per_atom": 8, "magnetic_order": "none"}, "notes_on_the_results": {"notes": ["As cut, the slab has an electric field inside, from a polar cut or from charge that passes between its sides, and it wasn't relaxed. Another termination of this face needn't have one. Such a field tilts a slab's levels, and makes its energy depend on its thickness. So its figures are unreliable, and none is given as a value.", "The remaining notes are on the crystal's structure and ground state.", "The crystal lies 8 meV per atom above another structure of this formula, one built by analogy with a form of LaTiTaO₆, in space group Pna2_1."], "on_the_method": {"known_error": "None applies, since it gives no value."}}, "run_times": {"this_property": ["The learned potential PET-OMat, first guess at the structure, which DFT may not use (9 atoms): 8 s on 4 vCPUs (Intel Xeon).", "The learned potential PET-OMat, screening and relaxations of candidate slabs, 5 runs (at most 128 atoms): from 75 s (1 face) to 10 min (12 faces) on 16 vCPUs (AMD EPYC), summing to 18 min.", "r²SCAN single point, 12 runs: from 16 s (36 atoms, 12 k-points, cell with vacuum) to 5.5 min (90 atoms, 66 k-points, cell with vacuum) on 16 vCPUs, summing to 15 min.", "r²SCAN single point, 10 runs: from 9 s (9 atoms, 96 k-points) to 95 s (54 atoms, 9 k-points, cell with vacuum) on 4 vCPUs, summing to 5.5 min.", "r²SCAN relaxation in a fixed cell, 2 runs (54 atoms, cell with vacuum): 3.9 min (8 k-points, 12 steps) and 6.3 min (6 k-points, 9 steps) on 4 vCPUs (Intel Xeon).", "r²SCAN relaxation in a fixed cell, 3 runs (cell with vacuum): from 43 s (36 atoms, 8 k-points, 7 steps) to 63 s (81 atoms, 6 k-points, 8 steps) on 16 vCPUs (AMD EPYC), summing to 2.6 min.", "r²SCAN single point with band energies, 2 runs (cell with vacuum): 57 s (54 atoms, 12 k-points, bands at 18 k-points) and 85 s (81 atoms, 9 k-points, bands at 14 k-points) on 16 vCPUs (AMD EPYC).", "r²SCAN single point with band energies (9 atoms, 4×4×4 k-mesh, bands at 1 k-point): 5 s on 4 vCPUs (AMD EPYC).", "HSE06 single point with band energies (9 atoms, 4×4×4 k-mesh, bands at 2 k-points): 15 s on 16 vCPUs (Intel Xeon).", "HSE06 single point, 2 runs (cell with vacuum): 59 s (36 atoms, 6 k-points) and 78 s (54 atoms, 4 k-points) on 16 vCPUs (AMD EPYC).", "Together these used 12 vCPU-hours.", "These runs were for 6 cuts of its faces together."]}}